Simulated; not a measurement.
{"formula": "Ag3Cl4F", "space_group": "Cc", "property": "relaxed structure and formation energy", "method": {"name": "r²SCAN+rVV10", "program": "dft", "known_error": "On compounds with a large volume per atom in our tests, it missed measured formation enthalpies by 0.06 eV per atom and volumes by 1.7% on average. Its competing phases and elements may have used any of our builds. Put on one zero, their energies agreed within 0.13 meV per atom in nine of ten, but about one magnetic run in fifty ended in another state."}, "notes": ["DFT took every step of the relaxation. No distortion of lower symmetry was looked for, except any that an order of spins or orbitals brings, so the crystal may be unstable against one.", "The hull is built from a list of measured and predicted phases of these elements, in the same method. Most of those were relaxed by a learned potential and then loosely by DFT, which in a few left the potential's cell as it was.", "In our tests the cohesive energies of 22 transition metals missed by 0.4 eV per atom on average, and a compound carries its elements' errors in proportion.", "A label such as Ag1 counts that element's sites, in the structure's order.", "The formation energy is relative to fcc Ag, Cl₂ molecules and F₂ molecules.", "Its gap is called direct or indirect in the zone of the magnetic cell, which is twice as large as the crystal's primitive cell and folds its bands.", "r²SCAN+rVV10 can choose the wrong magnetic order, or give one to a crystal that really has none."], "caution": "Some of these results are doubtful; see the notes after them.", "values": {"formation_energy_eV_per_atom": -0.72, "energy_above_hull_meV_per_atom": 43, "cohesive_energy_eV_per_atom": 2.67, "band_gap_eV": 0.11, "gap_is_direct": true, "least_direct_gap_eV": 0.11, "density_g_per_cm3": 4.63, "volume_Å3_per_atom": 21.7, "magnetic_order": "antiferromagnetic", "kind_of_order_is_decided_in_this_method": false, "net_moment_μB_per_formula_unit": 0.0, "dimensions_of_bonding": 3, "is_polar": true, "nearest_neighbours_Å": {"Ag–F": 2.19, "Ag–Cl": 2.4}, "neighbours": {"Ag1 and Ag3": "1 F at 2.21 to 2.32 Å and 5 Cl at 2.44 to 3.11 Å [AgFCl₅ octahedron, uneven bonds, angles 74 to 107°]", "Ag2": "1 F at 2.19 Å and 5 Cl (3 at 2.40 to 2.48 and 2 at 2.81 to 2.86 Å) [AgFCl₅ octahedron, uneven bonds, angles 83 to 98°]", "Cl1": "4 Ag at 2.48 to 2.81 Å", "Cl2": "4 Ag at 2.45 to 2.86 Å", "Cl3": "4 Ag (1 at 2.40 and 3 at 2.81 to 3.11 Å)", "Cl4": "3 Ag (2 at 2.44 and 1 at 2.59 Å)", "F": "3 Ag (1 at 2.19, 1 at 2.21 and 1 at 2.32 Å)"}, "shortest_distances_of_other_pairs_Å": {"Ag–Ag": 3.41}, "lowest_mixture_of_other_formulas": [{"formula": "Ag3Cl5", "space_group": "C2/m", "share_of_atoms": 0.667, "formation_energy_eV_per_atom": -0.621, "structure_is_by_analogy": true}, {"formula": "AgF2", "space_group": "Pbca", "share_of_atoms": 0.188, "formation_energy_eV_per_atom": -1.343, "structure_is_from": "the Materials Project"}, {"formula": "Ag3Cl4", "space_group": "P-1", "share_of_atoms": 0.146, "formation_energy_eV_per_atom": -0.66, "structure_is_by_analogy": true}], "energy_above_that_mixture_meV_per_atom": 43, "lower_form_from_a_second_start": {"space_group": "Cc", "cell": {"a": 11.949, "b": 6.637, "c": 9.222, "beta": 113.31}, "sites": [["Ag", "4a", 0, 0.0284, 0], ["Ag", "4a", 0.1368, 0.4833, 0.7306], ["Ag", "4a", 0.26, 0.0277, 0.4228], ["Cl", "4a", 0.0325, 0.1388, 0.2731], ["Cl", "4a", 0.1209, 0.3428, 0.9753], ["Cl", "4a", 0.2535, 0.1383, 0.6775], ["Cl", "4a", 0.4418, 0.1789, 0.0737], ["F", "4a", 0.3003, 0.3625, 0.3665]]}}, "structure": {"cell": {"a": 12.121, "b": 6.288, "c": 10.022, "beta": 114.62}, "sites": [["Ag", "4a", 0, 0.0048, 0], ["Ag", "4a", 0.1519, 0.5084, 0.7367], ["Ag", "4a", 0.2533, 0.0155, 0.4331], ["Cl", "4a", 0.0489, 0.1742, 0.2787], ["Cl", "4a", 0.1524, 0.2893, 0.987], ["Cl", "4a", 0.2489, 0.205, 0.6869], ["Cl", "4a", 0.453, 0.1358, 0.0785], ["F", "4a", 0.3159, 0.3215, 0.381]], "relaxed_in": "r²SCAN+rVV10", "before_relaxation": {"source": "a calculated one from the Alexandria database", "space_group": "Cc", "cell": {"a": 12.41, "b": 6.403, "c": 11.633, "beta": 118.75}, "sites": [["Ag", "4a", 0, 0.0005, 0], ["Ag", "4a", 0.1382, 0.4821, 0.7169], ["Ag", "4a", 0.2325, 0.0349, 0.3989], ["Cl", "4a", 0.0385, 0.2082, 0.2469], ["Cl", "4a", 0.1201, 0.2534, 0.9337], ["Cl", "4a", 0.2164, 0.1775, 0.6584], ["Cl", "4a", 0.4287, 0.1353, 0.0358], ["F", "4a", 0.312, 0.339, 0.3789]]}}, "notes_on_the_results": {"notes": ["A second start reached a lower form with another magnetic state, so the kind of order isn't decided.", "The crystal's relaxation moved far from the starting structure.", "Through their 5 Cl and 1 F, Ag1 and Ag3 each share a face with 1 Ag, edges with 3 Ag, and corners with 7 Ag (Ag–F/Cl–Ag 117 to 139°). Through its 5 Cl and 1 F, Ag2 shares edges with 4 Ag, and corners with 8 Ag (Ag–F/Cl–Ag 122 to 139°).", "Started from a learned potential's guess instead, DFT relaxes the crystal into another form, with space group Cc and 20.99 Å³ per atom, which is 14 meV per atom lower. That form has no moments.", "Neighbours in that form: Ag1 and Ag3 have 1 F at 2.33 to 2.37 Å and 5 Cl (4 at 2.48 to 2.62 and 1 at 3.03 to 3.11 Å) [AgFCl₅ octahedron, uneven bonds, angles 78 to 116°]. Ag2 has 1 F at 2.12 Å and 5 Cl at 2.45 to 2.90 Å [AgFCl₅ octahedron, uneven bonds, angles 81 to 96°]. Cl1 has 4 Ag at 2.50 to 2.90 Å. Cl2 has 4 Ag (3 at 2.52 to 2.60 and 1 at 3.11 Å). Cl3 has 4 Ag (2 at 2.49, 1 at 2.82 and 1 at 3.03 Å, the nearest two 136° apart). Cl4 has 3 Ag (1 at 2.45, 1 at 2.48 and 1 at 2.59 Å). F has 3 Ag (1 at 2.12, 1 at 2.33 and 1 at 2.37 Å). The shortest Ag–Ag distance is 3.47 Å.", "The other values and the later notes are of the crystal, and not of that form.", "Another structure of this formula, one from Alexandria in space group Cc too but with its atoms arranged differently, lies 14 meV per atom below the crystal. That structure has a formation energy of −0.733 eV per atom and 21.0 Å³ per atom, and is listed with 16 atoms in its primitive cell. On its own mesh of k-points, that structure's gap is zero in r²SCAN+rVV10 (a full calculation may find another magnetic order, and a gap that differs by about 1 eV).", "In r²SCAN+rVV10, a gap as narrow as this crystal's is often half the real one, or less."]}, "run_times": {"relaxation_and_ground_state": ["The learned potential PET-MAD, first guess at the structure, which DFT may not use (16 atoms): 22 s on 4 vCPUs (AMD EPYC).", "r²SCAN+rVV10 single point, 4 runs (16 atoms): from 20 s (60 k-points, light settings) to 85 s (30 k-points, spin-polarised) on 4 vCPUs (Intel Xeon), summing to 3.1 min.", "r²SCAN+rVV10 single point, 34 runs: from 8 s (16 atoms, 72 k-points, spin-polarised, light settings) to 2.9 min (32 atoms, 120 k-points, spin-polarised) on 16 vCPUs, summing to 17 min.", "r²SCAN+rVV10 relaxation, 4 runs (16 atoms): from 30 s (48 k-points, spin-polarised, 2 steps) to 80 s (120 k-points, spin-polarised, 4 steps) on 16 vCPUs (Intel Xeon), summing to 3.5 min.", "r²SCAN+rVV10 single point with band energies, 2 runs (32 atoms, 120 k-points, spin-polarised): 56 s (bands at 20 k-points) and 98 s (bands at 93 k-points) on 16 vCPUs (AMD EPYC).", "Together these used 6.4 vCPU-hours."]}}